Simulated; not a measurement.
{"formula": "Ag7Zn4Al", "space_group": "C2/m", "property": "orbital make-up of the electronic states", "method": {"name": "r²SCAN, with Löwdin's projections of the states", "program": "our DFT code", "known_error": "In our tests on 61 crystals, our DFT code and VASP agreed within 0.05 eV on a centre and 1 point on a share nine times in ten, but another choice of orbitals often changes a share by 10 to 60% of itself, and typically moves a centre by 0.1 eV, or by 0.3 for an early metal's d and 0.7 for a metal's p."}, "notes": ["Our DFT code projects the states on free atoms' orbitals, made orthogonal by Löwdin's method, and our own script averages over energy, so counts and shares are approximate.", "A shell's centre is the mean energy of the middle 80% of its filled states, over all its element's atoms, and its marks are the means around their 10% and 90% points. Its count includes its share of the bonds, so a formally empty shell has one too.", "In our tests against measurement (in arXiv:1505.05245 and arXiv:2007.11150), r²SCAN put the d states of Zn and Cd 1.6 to 3.2 eV too high.", "Energies are from the Fermi level, and states are counted down to −12 eV, or −17 for Zn 3d and Al 3p. A shell may have gaps between its marks, so its centre is a mean and needn't be a level. Weight in a distant band can pull a mark far out, and the centre too.", "Densities of states are of both spins, and are converged to about 5%, except beside narrow peaks and in dips. Those at the Fermi level are averaged over about 0.1 eV, so beside a steep edge they take in its tail."], "caution": "Some of these results are doubtful; see the notes after them.", "structure": {"cell": {"a": 8.356, "b": 4.182, "c": 11.106, "beta": 99.74}, "sites": [["Ag", "2a", 0, 0, 0], ["Ag", "4i", 0.0046, 0, 0.2592], ["Ag", "4i", 0.3283, 0, 0.5808], ["Ag", "4i", 0.3279, 0, 0.8435], ["Zn", "4i", 0.3373, 0, 0.3307], ["Zn", "4i", 0.3395, 0, 0.0896], ["Al", "2c", 0, 0, 0.5]], "relaxed_in": "r²SCAN", "starting_structure": "a calculated one from the Alexandria database"}, "values": {"filled_shells": {"Ag 4d": {"electrons_per_atom": 9.8, "centre_eV": -5.35, "lower_mark_eV": -6.8, "upper_mark_eV": -4.1}, "Zn 3d": {"electrons_per_atom": 10.0, "centre_eV": -7.82, "lower_mark_eV": -8.1, "upper_mark_eV": -7.0}, "Al 3p": {"electrons_per_atom": 3.0, "centre_eV": -3.64, "lower_mark_eV": -7.5, "upper_mark_eV": -0.6}}, "states_at_the_fermi_level_per_eV_per_atom": 0.24, "mean_states_per_eV_per_atom_in_ranges_from_the_fermi_level": {"−1.5 to 0 eV": 0.26, "−0.3 to 0 eV": 0.25, "0 to 0.3 eV": 0.24, "0 to 1.5 eV": 0.22}, "shares_at_the_fermi_level_percent": {"Al 3p": 15, "Ag 4d": 10, "Zn 3d": 1, "the rest": 75}, "states_at_the_fermi_level_per_eV_per_atom_of_its_element": {"Ag 4d": 0.04, "Zn 3d": 0.005, "Al 3p": 0.44}}, "ground_state": {"method": "r²SCAN", "program": "our DFT code", "energy_above_hull_meV_per_atom": 30, "magnetic_order": "none"}, "notes_on_the_results": {"notes": ["Within 1.5 eV of the Fermi level the density of states, per eV and atom and averaged over about 0.1 eV, is highest (0.28) at −0.55 eV. Within 1.5 eV of the Fermi level it is lowest (0.20) at +1.20 eV.", "The rest of the states lies in shells that aren't named, such as most elements' outer s, or in no orbital, as between the atoms. At the Fermi level it is so large that the named shells are a poor description. Most metals' empty p shells aren't projected on, so their neighbours' counts and shares take in part of that weight."]}, "run_times": {"this_property": ["Our DFT code, r²SCAN single point with density of states (12 atoms, 400 k-points, 1,944-point k-mesh for the density of states): 47 s on 16 vCPUs (AMD EPYC)."]}}